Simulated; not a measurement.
{"formula": "MnCoGe", "space_group": "Pnma", "property": "dilute substitutional solute", "of": {"solute": "Zr"}, "method": {"name": "r²SCAN supercell, relaxed in a fixed cell and corrected for its strain", "program": "dft", "known_error": "In pure non-magnetic metals, plain r²SCAN missed 22 measured heats of solution by 0.13 eV on average and up to 0.5, 32 changes of volume by 0.6 Å³ and up to 3.8, with transition metals' the worst, and 18 bindings with a vacancy by 0.07 eV and up to 0.2, and all three heats at saturation were 0.3 to 0.7 eV too high; no compound was checked; no magnet was checked in this functional."}, "notes": ["One atom of Zr took the place of one of Mn or Co or Ge in a ferromagnetic supercell of 72 atoms that repeats every 9.8 Å, and the atoms were relaxed in the fixed cell. Each of three unlike sites was calculated.", "The remaining notes are on the crystal's structure and ground state.", "A real form can lie above another if it is made at high pressure or temperature. DFT can also misrank two forms, as r²SCAN puts rutile above anatase, and hcp Co above bcc.", "r²SCAN puts the magnetic metals Cr, Fe and Co too low in energy beside many of their compounds, so one that has been made can seem unstable, most of all where that element is among its competing phases.", "r²SCAN can give a metal moments that are too large, or that the real one lacks, and can choose the wrong order.", "r²SCAN's large moments on Mn made several metals' volumes over 5% too large in our tests."], "structure": {"cell": {"a": 5.903, "b": 3.828, "c": 6.89}, "sites": [["Mn", "4c", 0.0147, 0.25, 0.194], ["Co", "4c", 0.161, 0.25, 0.558], ["Ge", "4c", 0.2707, 0.25, 0.882]], "relaxed_in": "r²SCAN", "starting_structure": "a calculated one from the Materials Project"}, "values": {"replaces": "Mn", "heat_of_solution_from_its_element_eV": -1.14, "chemical_potential_of_the_replaced_atom_for_that_heat_from_its_element_eV": -0.31, "heat_of_solution_at_saturation_eV": 0.74, "change_of_volume_Å3_per_solute_atom": 9.6}, "ground_state": {"method": "r²SCAN", "program": "dft", "energy_above_hull_meV_per_atom": 21, "magnetic_order": "ferromagnetic"}, "notes_on_the_results": {"notes": ["Its heat of solution on Mn is −1.14 eV, counted from ω-Zr (space group P6/mmm, lower in r²SCAN than its usual form), so dissolving it gives off heat. That is for the growth of the host that favours the solute most, with a chemical potential, counted from the element at 0 K, of −0.31 eV for Mn, in equilibrium with elemental Ge and solid Mn₅Ge₃ from the Materials Project. The heat would be 1.39 eV on Co and 1.62 eV on Ge, in the growth that favours each. At saturation the heat on Mn is 0.74 eV, with chemical potentials, counted from the elements at 0 K, of −1.88 eV for Zr and −0.31 eV for Mn, in equilibrium with elemental Ge, solid Mn₅Ge₃ from the Materials Project and solid ZrGe₂ from the Materials Project. The higher the heat at saturation, the less dissolves.", "With the Zr on Mn, relaxing moves the nearest atoms: 5 Ge by 0.10 Å outwards on average; 6 Co by 0.02 Å outwards on average; 2 Mn by 0.06 Å outwards. The Zr ends 0.03 Å off the site, and as nearest neighbours has 6 Co at 2.70 to 2.87 Å, 6 Ge at 2.70 to 3.21 Å and 2 Mn at 3.09 to 3.14 Å. By the cell's stress and the host's bulk modulus, each atom of Zr would swell the crystal by 9.6 Å³, or 74% of a mean atom's volume. For the fixed cell's strain, 0.03 eV has been taken off its energy there. For a large misfit, larger cells changed the heats by up to 0.2 eV in our three tests, and may change them by more. The Zr has next to no moment. It changes the crystal's net moment by −3.00 μB.", "On Co the Zr would change the volume by +19.9 Å³, has a moment of 0.17 μB against the host's, and has 4 Ge at 2.55 to 2.69 Å, 6 Mn at 2.72 to 3.10 Å and 1 Co at 3.00 Å. On Ge it would change the volume by +9.0 Å³, ends 0.54 Å off the site, has a moment of 0.30 μB against the host's, and has 4 Co at 2.42 to 2.70 Å and 3 Mn at 2.63 to 2.66 Å.", "No site between the atoms was calculated. Each cell was relaxed again after the Zr had been pushed 0.3 Å off its place, so that no symmetry could hold it. That gained no more than 0.02 eV. A lower form may still have been missed. Zero-point motion and the entropy of vibrations are left out.", "The remaining notes are on the crystal's structure and ground state.", "The crystal lies 21 meV per atom above another structure of this formula, one built by analogy with a form of MnRhGe, in space group Ima2."]}, "run_times": {"this_property": ["Choice of a supercell: 2 s on 16 vCPUs (Intel Xeon).", "r²SCAN single point (12 atoms, 960 k-points, spin-polarised): 2.5 min on 4 vCPUs (Intel Xeon 6975P-C).", "r²SCAN single point, 11 runs (spin-polarised): from 44 s (12 atoms, 960 k-points) to 15 min (72 atoms, 160 k-points) on 16 vCPUs (AMD EPYC), summing to 60 min.", "r²SCAN relaxation in a fixed cell, 9 runs (72 atoms, 18 k-points, spin-polarised): from 3.0 min (6 steps) to 9.1 min (14 steps) on 16 vCPUs (AMD EPYC), summing to 42 min.", "Together these used 27 vCPU-hours.", "Its runs, timed or not, include those on the perfect crystal, but not any shared ones behind its elements' energies and its competing phases."]}}